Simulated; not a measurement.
{"formula": "Y4GeSb2Se", "space_group": "P2/m", "property": "electric field gradients and quadrupole couplings", "method": {"name": "r²SCAN+rVV10", "program": "dft", "known_error": "In our tests on 74 crystals, 83 quadrupole couplings of various elements lay typically 10% from the measured ones, and within 25% four times in five, though small ones can be far off."}, "notes": ["The gradients are for atoms at rest. Vzz is the tensor's principal value of largest size. A coupling is the size of eQVzz/h, for the isotope's tabulated quadrupole moment Q (Stone, IAEA, INDC(NDS)-0833, 2021). A site's number counts its element's sites in the structure's order.", "Spin–orbit coupling is left out, which can move the gradients at and beside Sb. In our tests it moved some heavy elements' by next to nothing, and Bi's in Bi₂Se₃ by over half."], "caution": "Some of these results are doubtful; see the notes after them.", "values": {"sites": {"Y1": {"Vzz_1e21_V_per_m2": -4.57, "asymmetry": 0.11}, "Y2": {"Vzz_1e21_V_per_m2": 3.7, "asymmetry": 0.01}, "Ge": {"Vzz_1e21_V_per_m2": -0.9, "asymmetry": 0.2, "isotope": "73Ge", "quadrupole_coupling_size_MHz": 4.25, "highest_NQR_line_MHz": 0.706}, "Sb1": {"Vzz_1e21_V_per_m2": 1.63, "asymmetry": 0.75, "Vzz_axis": "at 45° to its shortest bond (to Y)", "isotope": "121Sb", "quadrupole_coupling_size_MHz": 21.4, "highest_NQR_line_MHz": 5.9}, "Sb2": {"Vzz_1e21_V_per_m2": 2.31, "asymmetry": 0.38, "Vzz_axis": "at 68° to its shortest bond (to Y)", "isotope": "121Sb", "quadrupole_coupling_size_MHz": 30.3, "highest_NQR_line_MHz": 8.84}, "Se": {"Vzz_1e21_V_per_m2": 2.57, "asymmetry": 0.88}}}, "structure": {"cell": {"a": 7.334, "b": 4.244, "c": 7.364, "beta": 109.3}, "sites": [["Y", "2m", 0.2453, 0, 0.7618], ["Y", "2n", 0.2398, 0.5, 0.2343], ["Ge", "1a", 0, 0, 0], ["Sb", "1f", 0, 0.5, 0.5], ["Sb", "1g", 0.5, 0, 0.5], ["Se", "1e", 0.5, 0.5, 0]], "relaxed_in": "r²SCAN+rVV10", "starting_structure": "a calculated one from the Alexandria database"}, "ground_state": {"method": "r²SCAN+rVV10", "program": "dft", "energy_above_hull_meV_per_atom": 32, "magnetic_order": "none"}, "notes_on_the_results": {"notes": ["At Sb2, a coarser mesh of k-points changes the gradient by 7%.", "By Löwdin's projections, Sb1's p orbital along the axis of Vzz holds 1.33 electrons, and the two across it 1.32 each on average; Sb2's p orbital along the axis of Vzz holds 1.33 electrons, and the two across it 1.32 each on average. These counts move charge from anions to cations, so they compare only between sites with like neighbours, and to about 0.03 electron. In our tests an imbalance of under 0.2 electron followed the gradient poorly.", "At Y1, Y2, Ge and Se, a coarser mesh of k-points may change the gradient by up to a quarter, or by 0.04 × 10²¹ V/m² where it is small.", "Where the asymmetry is near 1, Vzz's sign and axis say little."]}, "run_times": {"this_property": ["r²SCAN+rVV10 single point with electric field gradients, 2 runs (8 atoms): 21 s (864 k-points) and 38 s (1,760 k-points) on 16 vCPUs (AMD EPYC).", "r²SCAN+rVV10 single point (8 atoms, 384 k-points): 18 s on 16 vCPUs (AMD EPYC).", "Together these used 21 vCPU-minutes."]}}